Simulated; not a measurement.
{"formula": "CsHoCoSe3", "space_group": "Cmcm", "property": "Bader charges", "method": {"name": "r²SCAN+rVV10, with Bader's analysis of the density", "program": "our DFT code", "known_error": "In our tests on ten compounds of lanthanides with 4f in the core, our DFT code's charge on the lanthanide was 0.03 to 0.08 e higher than VASP's, and no other element's differed by more."}, "notes": ["Sites are numbered by element in the order of the structure's list, and are given only where an element's atoms differ by 0.05 e or more.", "A Bader charge is not an oxidation state: in a salt it's usually smaller, and in an alloy it also counts how the atoms share the space.", "Our own script averages the atoms' charges, and gives any maximum of the density on a bond between two like atoms of a non-metal or metalloid to those atoms.", "The remaining notes are on the crystal's structure and ground state.", "Ho is calculated as trivalent, with its 4f electrons held in the core, so their moment and levels are left out. Its PAW file is pslibrary's, regenerated with an added f projector that was set by agreement with VASP.", "r²SCAN's large moments can open a gap in a chalcogenide or pnictide of Fe, Co or Ni that is really a metal, as FeSe is, though a real gap may also be over twice as wide.", "r²SCAN+rVV10 can choose the wrong magnetic order, or give one to a crystal that really has none."], "values": {"mean_charges_e": {"Cs": 0.81, "Ho": 1.87, "Co": 0.71, "Se": -1.13}, "charges_of_unlike_sites_e": {"Se1": -1.09, "Se2": -1.15}, "mean_basin_volumes_Å3": {"Cs": 37.1, "Ho": 15.6, "Co": 13.9, "Se": 35.6}}, "structure": {"cell": {"a": 4.074, "b": 15.809, "c": 10.758}, "sites": [["Cs", "4c", 0, 0.2598, 0.25], ["Ho", "4a", 0, 0, 0], ["Co", "4c", 0, 0.5356, 0.25], ["Se", "4c", 0, 0.9468, 0.25], ["Se", "8f", 0, 0.3824, 0.5618]], "relaxed_in": "r²SCAN+rVV10", "starting_structure": "a calculated one from the Materials Project"}, "ground_state": {"method": "r²SCAN+rVV10", "program": "our DFT code", "energy_above_hull_meV_per_atom": 0, "magnetic_order_without_4f_moments": "antiferromagnetic"}, "run_times": {"this_property": ["Our DFT code, r²SCAN+rVV10 single point with Bader charges (24 atoms, 60 k-points, spin-polarised): 3.0 min on 16 vCPUs (Intel Xeon)."]}}